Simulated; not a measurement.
{"formula": "CrPtB", "space_group": "Cmcm", "property": "altermagnetism and spin splitting", "method": {"name": "r²SCAN", "program": "dft", "known_error": "Its classing of a given order agreed with a second analysis for all 137 antiferromagnets in our tests, so it is as sure as the calculated order and structure."}, "notes": ["These values belong to the calculated collinear order, which may well not be the real one, and another order would have others.", "In the calculated order, spins are opposed in all of the Cr–Cr pairs at 2.61 Å and in none at 2.92 Å. The real crystal's pattern can be another.", "The values leave out spin–orbit coupling.", "The remaining notes are on the crystal's structure and ground state.", "r²SCAN puts the magnetic metals Cr, Fe and Co too low in energy beside many of their compounds, so one that has been made can seem unstable, most of all where that element is among its competing phases.", "r²SCAN can give a metal moments that are too large, or that the real one lacks, and can choose the wrong order."], "values": {"is_altermagnet": false, "largest_spin_moment_within_a_sphere_μB": 2.3}, "structure": {"cell": {"a": 3.346, "b": 13.866, "c": 2.923}, "sites": [["Cr", "4c", 0, 0.0778, 0.25], ["Pt", "4c", 0, 0.3115, 0.25], ["B", "4c", 0, 0.4662, 0.25]], "relaxed_in": "r²SCAN", "starting_structure": "a calculated one from the Alexandria database"}, "ground_state": {"method": "r²SCAN", "program": "dft", "energy_above_hull_meV_per_atom": 44, "magnetic_order": "antiferromagnetic"}, "notes_on_the_results": {"notes": ["It isn't an altermagnet, since an inversion takes one spin's atoms to the other's, which makes the two spins' bands the same at every k-point. None of the orders that were searched is one."]}}